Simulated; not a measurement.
{"formula": "Zr2Cr2Ge2C", "space_group": "C2/m", "property": "plasma frequency and Fermi velocity", "method": {"name": "r²SCAN", "program": "The DFT code and BoltzTraP2 26.3.1", "known_error": "In our tests on 28 metals, its plasma frequencies missed the measured ones by 13% in the median and were mostly too high, most of all in the magnets Fe and FeSn, at 1.7 and 2.6 times the measured."}, "notes": ["BoltzTraP2 interpolated the bands from 516 irreducible k-points. The sums over the Fermi surface are at 300 K, without spin–orbit coupling. The plasma frequency is Drude's, unscreened. All electrons are taken to have one mean free path λ, which isn't calculated. Correlations that make electrons heavier are left out.", "These are the figures of the magnetic order that is given, and can change much with that order.", "The remaining notes are on the crystal's structure and ground state.", "r²SCAN puts the magnetic metals Cr, Fe and Co too low in energy beside many of their compounds, so one that has been made can seem unstable, most of all where that element is among its competing phases.", "r²SCAN can give a metal moments that are too large, or that the real one lacks, and can choose the wrong order."], "structure": {"cell": {"a": 10.486, "b": 3.656, "c": 6.685, "beta": 123.76}, "sites": [["Zr", "4i", 0.4395, 0, 0.7227], ["Cr", "4i", 0.206, 0, 0.0803], ["Ge", "4i", 0.1433, 0, 0.6558], ["C", "2a", 0, 0, 0]], "relaxed_in": "r²SCAN", "starting_structure": "a calculated one from the Alexandria database"}, "values": {"plasma_frequency_eV": 2.52, "rms_fermi_velocity_1e5_m_per_s": 2.53, "resistivity_times_mean_free_path_1e-16_ohm_m2": 21.1, "lowest_plasma_frequency_eV": 2.36, "highest_plasma_frequency_eV": 2.63, "resistivity_times_mean_free_path_along_best_axis_1e-16_ohm_m2": 20.0, "resistivity_times_mean_free_path_along_worst_axis_1e-16_ohm_m2": 23.6}, "ground_state": {"method": "r²SCAN", "program": "dft", "energy_above_hull_meV_per_atom": 69, "magnetic_order": "antiferromagnetic"}, "notes_on_the_results": {"notes": ["The plasma frequency is 2.63 eV along b, 2.56 at 12° from a and 2.36 at 12° from the normal to the ab plane, with a root mean square of 2.52. On their own k-mesh, these sums have 0.58 states per eV and atom at the Fermi level.", "The resistivity times λ is 23.6 × 10⁻¹⁶ Ω m² at 13° from the normal to the ab plane and 20.0 across that direction, with a harmonic mean of 21.1."]}, "run_times": {"this_property": ["r²SCAN single point with band energies, 3 runs (7 atoms, 882 k-points, spin-polarised): from 26 s (bands at 195 k-points) to 32 s (bands at 516 k-points) on 16 vCPUs (AMD EPYC), summing to 88 s.", "BoltzTraP2, band interpolation and Boltzmann transport, 2 runs (7 atoms, 6 bands): 4 s (195 irreducible k-points) and 5 s (516 irreducible k-points) on 4 vCPUs (AMD EPYC).", "Together these used 24 vCPU-minutes."]}}